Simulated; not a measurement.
{"formula": "LiAuThTe3", "space_group": "Cmcm", "property": "Bader charges", "method": {"name": "r²SCAN+rVV10, with Bader's analysis of the density", "program": "our DFT code", "known_error": "In our tests on over 100 crystals, our DFT code's and VASP's mean charges of an element differed by 0.01 e in the median, and by about 0.3 e at most, in perchlorates, where our DFT code's match a calculation with all the electrons."}, "notes": ["Sites are numbered by element in the order of the structure's list, and are given only where an element's atoms differ by 0.05 e or more.", "A Bader charge is not an oxidation state: in a salt it's usually smaller, and in an alloy it also counts how the atoms share the space.", "Our own script averages the atoms' charges, and gives any maximum of the density on a bond between two like atoms of a non-metal or metalloid to those atoms.", "The values leave out spin–orbit coupling.", "The remaining notes are on the crystal's structure and ground state.", "Without spin–orbit coupling, a narrow gap in r²SCAN+rVV10 of a compound of Sb, Te, Hg or Tl can be too wide as well as too narrow."], "structure": {"cell": {"a": 4.275, "b": 14.851, "c": 11.358}, "sites": [["Li", "4c", 0, 0.1697, 0.25], ["Au", "4c", 0, 0.5259, 0.25], ["Th", "4a", 0, 0, 0], ["Te", "4c", 0, 0.9058, 0.25], ["Te", "8f", 0, 0.3526, 0.565]], "relaxed_in": "r²SCAN+rVV10", "starting_structure": "a calculated one from the Open Quantum Materials Database"}, "values": {"mean_charges_e": {"Li": 0.9, "Au": -0.63, "Th": 2.01, "Te": -0.76}, "charges_of_unlike_sites_e": {"Te1": -0.55, "Te2": -0.87}, "mean_basin_volumes_Å3": {"Li": 4.7, "Au": 25.6, "Th": 22.9, "Te": 42.3}}, "ground_state": {"method": "r²SCAN+rVV10", "program": "our DFT code", "energy_above_hull_meV_per_atom": 39, "magnetic_order": "none"}, "run_times": {"this_property": ["Our DFT code, r²SCAN+rVV10 single point with Bader charges (12 atoms, 120 k-points): 47 s on 4 vCPUs (Intel Xeon)."]}}